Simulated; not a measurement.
{"formula": "Mg2RuH4", "space_group": "Cmcm", "property": "lattice thermal conductivity", "of": {"temperature_K": 600}, "method": {"name": "the phonons' Boltzmann equation with three-phonon, four-phonon and isotope scattering, and wave-like tunnelling between branches, on forces from r²SCAN", "program": "The DFT code, phono3py 4.13 and FourPhonon 1.3, with our own scripts for the force constants", "known_error": "In our tests near 300 K, some in PBEsol, crystals that were too anharmonic for this method or had imaginary modes came out at 0.3 to 4 times the measured value."}, "notes": ["Wavevectors q are in the reciprocal axes of the conventional cell.", "The remaining notes are on the crystal's structure and ground state.", "The gap in r²SCAN is typically 20 to 30% too narrow, by our tests."], "caution": "Some of these results are doubtful; see the notes after them.", "structure": {"cell": {"a": 6.973, "b": 8.359, "c": 4.79}, "sites": [["Mg", "8g", 0.2095, 0.1413, 0.25], ["Ru", "4c", 0, 0.8677, 0.25], ["H", "8f", 0, 0.2785, 0.5155], ["H", "8g", 0.2405, 0.8875, 0.25]], "relaxed_in": "r²SCAN", "starting_structure": "a measured one, of the deuterated compound, from the Crystallography Open Database"}, "values": {"conductivity_W_per_m_K": null}, "ground_state": {"method": "r²SCAN", "program": "dft", "energy_above_hull_meV_per_atom": 0, "magnetic_order": "none"}, "notes_on_the_results": {"notes": ["The conductivity isn't settled, since the calculation gives its phonons a mean width of 22.1% of their frequencies, counting none as over 100%, which is too wide for the method, whose limit is 8%. That width may be the method's error, since the crystal has stiff bonds, with phonons up to 1911 cm⁻¹, and where such bonds swing, as in a molecular ion, this method can overstate four-phonon scattering. Without four-phonon scattering, whose calculated rates are unsure once they are so high, the mean width would be 5.6%. The fitted force constants give no imaginary phonon.", "The solution itself came to 3.28 W/(m K), as a mean over directions. That and the figures below may be far off, and count as no values. In our tests, crystals that were too anharmonic mostly came out at 0.4 to 0.9 times their measured conductivities, but CuI at 4 times. The force constants were fitted to the forces in 100 randomly displaced supercells, with Born charges found by perturbation theory with r²SCAN.", "By direction, the solution came to 2.83 W/(m K) along a, 3.15 along b and 3.87 along c.", "The heat capacity is 3.19 MJ/(m³ K). In displacements as large as classical thermal motion's, the cubic forces are 26% of the harmonic ones. The strongest bonds set that figure, which says little of a loosely held atom. Over all the modes, most of which carry little heat, the phonons' widths are on average 22.1% of their frequencies, and would be 5.6% without four-phonon scattering. Four-phonon collisions make 20% of the scattering of those that carry the heat.", "Half of the heat is carried by phonons below 69 cm⁻¹, and nine tenths below 192, in a spectrum that reaches 1911 and whose widest gap runs from 1017 to 1650. Half is carried by free paths of over 13 nm, in modes that hold 0.78% of the heat capacity. Half is carried by phonons that are faster than 3.5 km/s, and half by those that live longer than 3.6 ps. These medians follow whichever modes still carry the heat, so more scattering can raise them.", "By frequency, in steps of 50 cm⁻¹ from zero, the shares of the heat are 32, 36, 18, 5, 3 and 3%, with 3% above 300. By branch, counted from the lowest at each wavevector, the first 6 carry 25, 32, 26, 3, 2 and 1%, and the other 36 together 11%.", "These are the 8 modes with the largest shares of the heat on this mesh of 630 wavevectors, each with its number of equivalent wavevectors, its frequency, speed and lifetime, and their joint share: branch 2 at q = (0, 0, 1/9), ×2, 30 cm⁻¹, 3.9 km/s, 52 ps, 5.2%; branch 2 at q = (0, 1/5, 0), ×2, 31 cm⁻¹, 3.8 km/s, 40 ps, 4.0%; branch 3 at q = (0, 1/5, 1/9), ×4, 69 cm⁻¹, 5.9 km/s, 8.4 ps, 3.3%; branch 3 at q = (0, 1/5, 0), ×2, 47 cm⁻¹, 5.7 km/s, 12 ps, 2.6%; branch 3 at q = (1/7, 1/5, 1/9), ×8, 78 cm⁻¹, 5.5 km/s, 3.6 ps, 2.1%; branch 2 at q = (1/7, 0, 1/9), ×4, 40 cm⁻¹, 3.8 km/s, 12 ps, 1.9%; branch 3 at q = (1/7, 0, 0), ×2, 35 cm⁻¹, 5.0 km/s, 13 ps, 1.8%; branch 1 at q = (1/7, 1/5, 1/9), ×8, 42 cm⁻¹, 3.5 km/s, 7.2 ps, 1.7%. The modes nearest Γ also stand for the longer waves that the mesh misses, so their shares, and those of the lowest frequencies, depend on the mesh. The four-phonon rates are sampled at random, so the lifetime and share of a mode that is scattered mostly that way can be far off.", "It would be 28% higher without four-phonon scattering, 1% higher with one isotope of each element, and the same by relaxation times, which treat every collision as resisting the flow. Tunnelling between modes gives 16% of it, or 0.52 W/(m K), which is left out of the shares of the heat above. Our own correction for the longest sound waves, which phono3py's mesh samples poorly, gives 13% of the conductivity. In grains of 100 nm, whose walls scatter every phonon, it is 2.68 W/(m K), or 82% as much. That includes 0.52 W/(m K) of tunnelling, which was calculated again with the walls' scattering added to the modes' widths. Of the heat in those grains, tunnelling aside, half is carried below 86 cm⁻¹ and nine tenths below 226, and the lowest three branches carry 79%. With tunnelling, the conductivity within such a grain is 2.46 W/(m K) along a, 2.46 along b and 3.12 along c. Tunnelling isn't calculated again for the mean values without four-phonon scattering and with one isotope of each element, but is held at 0.52 W/(m K).", "By the fitted force constants, the lowest optical mode at Γ is 141 cm⁻¹, moving the atoms mostly along a, with 97% of its kinetic energy on Mg; and the lowest mode of the waves that double the cell, at q = (1/2, 1/2, 0), is 62 cm⁻¹, with 73% of its kinetic energy on Ru and 24% on Mg. A mode can be low because its atoms are heavy, so these shares needn't show which atom is held most loosely.", "At 600 K its phonons are strongly damped. Heat then also shifts their frequencies, which is left out, and can change the value by a third or more. The widths and the four-phonon share may be too high, and the conductivity too low, since the crystal has stiff bonds, with phonons up to 1911 cm⁻¹, and where such bonds swing, as in a molecular ion, this method can overstate four-phonon scattering. Hydrogen's zero-point motion is large, and its effect on the force constants is left out. In our test, r²SCAN gave LiH 1.5 times its measured conductivity, and NaH 3 times a pressed pellet's.", "A separate calculation of its harmonic spectrum, by frozen waves, found no imaginary mode at its own wavevectors."]}, "run_times": {"this_property": ["Drawing of randomly displaced supercells: 2 s on 4 vCPUs (AMD EPYC).", "r²SCAN single point, 98 runs: from 5 s (56 atoms, 12 k-points) to 26 s (70 atoms, 36 k-points) on 16 vCPUs, summing to 16 min.", "r²SCAN single point, 6 runs: from 14 s (42 atoms, 16 k-points) to 20 s (56 atoms, 2×2×2 k-mesh) on 4 vCPUs (AMD EPYC), summing to 1.7 min.", "r²SCAN DFPT permittivity and Born charges with their ground state (14 atoms, 96 k-points, further k-points of its own for the field's response): 15 s on 16 vCPUs (AMD EPYC).", "phono3py and FourPhonon, phonon Boltzmann transport with three-phonon scattering and randomly sampled four-phonon processes, after a fit of force constants to given forces (14 atoms, 630 three-phonon q-points): 4.4 min on 16 vCPUs (AMD EPYC).", "Together these used 5.6 vCPU-hours."]}}